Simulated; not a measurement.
{"formula": "FeIrO4", "space_group": "P2/c", "property": "magnetic ground state among collinear orders", "method": {"name": "r²SCAN+U (U = 2.5 eV on Fe)", "program": "The DFT code, and the DFT code for spin–orbit coupling, in r²SCAN's locally collinear form", "known_error": "On oxides and halides with a U in our tests, it told rightly whether a magnet has a net moment or is an antiferromagnet in 158 of 184, missed measured ordered moments by 0.3 μB on average, and gave an order to 10 of 11 that really have none. Its competing phases and elements may have used any of our builds. Put on one zero, their energies agreed within 0.13 meV per atom in nine of ten, but about one magnetic run in fifty ended in another state."}, "notes": ["The moments are spins alone, and a site's is that within a sphere whose radius is about 0.4 of its atom's shortest bond. That holds only a third to three quarters of a 4d or 5d ion's spin.", "A label such as O2 counts that element's sites, in the structure's order.", "The values with spin–orbit coupling rest on a further run, with no atom moved and the spins started along c. All the others leave it out.", "The polarisation is averaged over about 0.1 eV.", "Moments that are too large can reverse the polarisation's sign, as they do in iron.", "The magnetic orders were compared without spin–orbit coupling, which is strong on Ir, and can change which is lowest."], "caution": "Some of these results are doubtful; see the notes after them.", "structure": {"cell": {"a": 4.417, "b": 5.582, "c": 5.087, "beta": 91.49}, "sites": [["Fe", "2e", 0, 0.1484, 0.25], ["Ir", "2f", 0.5, 0.6513, 0.25], ["O", "4g", 0.2361, 0.1185, 0.5851], ["O", "4g", 0.2702, 0.388, 0.0751]], "relaxed_in": "r²SCAN+U (U = 2.5 eV on Fe)", "starting_structure": "a calculated one from the Open Quantum Materials Database"}, "values": {"magnetic_order": "ferrimagnetic", "kind_of_order_is_decided_in_this_method": true, "net_moment_μB_per_formula_unit": 3.12, "magnetisation_T": 0.58, "site_moments_μB": {"Fe": 3.87, "Ir": -0.59, "O2": -0.09}, "spin_polarisation_at_fermi_level_percent": 74, "with_spin_orbit": {"sizes_of_spin_moments_μB": {"Fe": 3.87, "Ir": 0.53}, "net_spin_moment_μB_per_formula_unit": 3.32}, "without_it_on_the_same_k_points": {"sizes_of_spin_moments_μB": {"Fe": 3.87, "Ir": 0.6}, "net_spin_moment_μB_per_formula_unit": 3.11}, "list_of_orders": [{"order": "parallel spins on Fe with Ir opposed", "energy_meV_per_magnetic_atom": 0}, {"order": "spins opposed in none of the Fe–Fe pairs at 3.04 Å, none at 4.42 Å and all at 4.68 Å", "energy_meV_per_magnetic_atom": 37}, {"order": "spins opposed in all of the Fe–Fe pairs at 3.04 Å, none at 4.42 Å and none at 4.68 Å", "energy_meV_per_magnetic_atom": 40}, {"order": "spins opposed in half of the Fe–Fe pairs at 3.04 Å, none at 4.42 Å and half at 4.68 Å", "energy_meV_per_magnetic_atom": 57}]}, "ground_state": {"method": "r²SCAN+U", "program": "The DFT code, and the DFT code for spin–orbit coupling, in r²SCAN's locally collinear form", "energy_above_hull_meV_per_atom": 56}, "notes_on_the_results": {"notes": ["By their coarse meshes of k-points, the list's energies can be several meV off.", "Another structure of this formula, one from Alexandria in space group I4_1md, lies 48 meV per atom below the crystal.", "Spins are parallel out to 3.05 Å, and opposed in all of the Fe–Ir pairs at 3.51 Å and in all at 3.55 Å.", "This is the lowest state found from 26 collinear starts. The list's distances and energies, per Fe or Ir atom, are from rougher runs with fewer k-points, on the structure relaxed from parallel spins. With the two compared states relaxed and with the full k-points, the best other state whose large spins aren't parallel (spins opposed in half of the pairs at 3.04 Å, none at 4.42 Å and half at 4.68 Å) lies 27 meV per Fe or Ir atom higher. The list leaves out further states, from +59 up.", "The electrons with a U may settle in several states, and this is the lowest that a search found in this cell.", "The crystal comes out as a metal with its U, which suits insulators: a U favours moments, and an order of charges or orbitals that would open a gap can be missed.", "That build's U acts on slightly different orbitals, and its runs started from the ground state's moments, but not from its filling of the orbitals. The spins' common axis was held where it started, and another may be lower in energy. Of the runs with and without the coupling, the DFT code warned, as it usually does for a metal with a U, that a state with another order of spins, orbitals or charges may be lower and have a gap.", "With spin–orbit coupling, Ir's spin density can point many ways within each atom, and r²SCAN has no unique form for that. The run with it takes the locally collinear form, which follows the spin's direction at each point. The gap and Ir's spin can depend strongly on that choice, and on the code. The projected form, which is the DFT code's default and takes only the spin along one axis, tends to give narrower gaps, and the multicollinear form wider ones. None is known to be the most accurate.", "The integral of the spin density's size, whatever its direction, is 5.30 μB per formula unit with the coupling and 5.46 without it."]}}